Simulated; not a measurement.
{"formula": "C2H10ClN2O2P", "space_group": "P2_1", "property": "relaxed structure and formation energy", "method": {"name": "r²SCAN+rVV10", "program": "dft", "known_error": "On molecular and organic crystals with hydrogen in our tests, none with a Hubbard U, it put 14 formation energies 0.1 eV per atom below their measured enthalpies, and made volumes 5% too small, on average. Its competing phases and elements may have used any of our builds. Put on one zero, their energies agreed within 0.13 meV per atom in nine of ten, but about one magnetic run in fifty ended in another state."}, "notes": ["The hull is built from a list of measured and predicted phases of these elements, in the same method. Most of those were relaxed by a learned potential and then loosely by DFT, which in a few left the potential's cell as it was.", "The formation energy leaves out zero-point energy, which matters with so much hydrogen, and in our tests those of compounds rich in N–H bonds lay 0.06 to 0.19 eV per atom below their measured enthalpies.", "The cohesive energy is relative to free atoms, and not to free molecules.", "An organic compound can lie far above the hull and still keep, since its bonds change only over high barriers.", "The groups are judged by their atoms' distances, and leave out bonds to metals.", "A label such as C1 counts that element's sites, in the structure's order.", "The formation energy is relative to graphite, H₂ molecules, black P (measured enthalpies usually start from red P or else from white P, which lies higher), O₂ molecules, N₂ molecules and Cl₂ molecules.", "Our list of phases has no other structure of this formula, so none was compared.", "In a crystal of molecules, the gap in r²SCAN+rVV10 was typically 35 to 45% narrower than by G₀W₀ in our tests."], "structure": {"cell": {"a": 4.925, "b": 7.549, "c": 8.3, "beta": 94.92}, "sites": [["C", "2a", 0.1198, 0, 0.2765], ["C", "2a", 0.1798, 0.3788, 0.2945], ["H", "2a", -0.0322, 0.8968, 0.2889], ["H", "2a", 0.051, 0.5555, 0.1167], ["H", "2a", 0.1105, 0.0415, 0.1505], ["H", "2a", 0.154, 0.0452, 0.7299], ["H", "2a", 0.1685, 0.8838, 0.8735], ["H", "2a", 0.2747, 0.4757, 0.3792], ["H", "2a", 0.3344, 0.3345, 0.2167], ["H", "2a", 0.3869, 0.8454, 0.4245], ["H", "2a", 0.4489, 0.8437, 0.2296], ["H", "2a", 0.4631, 0.5237, 0.6533], ["P", "2a", 0.0513, 0.19, 0.4042], ["O", "2a", 0.2206, 0.1704, 0.5629], ["O", "2a", 0.2536, 0.7087, 0.5938], ["N", "2a", 0.0411, 0.9708, 0.8062], ["N", "2a", 0.3929, 0.9239, 0.3226], ["Cl", "2a", 0.4002, 0.6797, 0.0141]], "relaxed_in": "r²SCAN+rVV10", "before_relaxation": {"source": "a measured one from the Crystallography Open Database", "space_group": "P2_1", "cell": {"a": 4.978, "b": 7.61, "c": 8.391, "beta": 94.75}, "sites": [["C", "2a", 0.1226, 0, 0.2775], ["C", "2a", 0.1775, 0.3765, 0.294], ["H", "2a", 0.002, 0.9119, 0.295], ["H", "2a", 0.032, 0.5509, 0.127], ["H", "2a", 0.117, 0.0379, 0.169], ["H", "2a", 0.131, 0.0329, 0.741], ["H", "2a", 0.169, 0.8899, 0.868], ["H", "2a", 0.264, 0.4559, 0.363], ["H", "2a", 0.308, 0.3349, 0.223], ["H", "2a", 0.384, 0.8609, 0.406], ["H", "2a", 0.446, 0.8609, 0.227], ["H", "2a", 0.476, 0.5139, 0.652], ["P", "2a", 0.053, 0.1887, 0.403], ["O", "2a", 0.2197, 0.1717, 0.5593], ["O", "2a", 0.2478, 0.7054, 0.5944], ["N", "2a", 0.0437, 0.969, 0.8035], ["N", "2a", 0.3946, 0.9254, 0.3206], ["Cl", "2a", 0.3921, 0.6798, 0.0154]]}}, "values": {"formation_energy_eV_per_atom": -0.667, "energy_above_hull_meV_per_atom": 89, "cohesive_energy_eV_per_atom": 3.94, "band_gap_eV": 5.95, "gap_is_direct": true, "least_direct_gap_eV": 5.95, "density_g_per_cm3": 1.73, "volume_Å3_per_atom": 8.54, "magnetic_order": "none", "covalent_groups_of_non_metals_per_formula_unit": {"C2H10N2O2P": 1}, "dimensions_of_bonding": 0, "is_polar": true, "nearest_neighbours_Å": {"H–N": 1.04, "C–H": 1.09, "P–O": 1.5, "H–Cl": 2.17}, "neighbours": {"C1 and C2": "2 H at 1.09 Å (108 to 109° apart), 1 N at 1.48 to 1.49 Å and 1 P at 1.83 Å (N–C–P 111 to 112°)", "H1, H3, H6 and H7": "1 C at 1.09 Å", "H2, H5 and H9": "1 N at 1.04 Å, facing 1 Cl at 2.17 to 2.19 Å (N–H···Cl 155 to 174°)", "H4": "1 N at 1.04 Å, facing 1 O at 1.73 Å (N–H···O 158°)", "H8 and H10": "1 N at 1.04 Å, facing 1 O at 1.78 to 1.90 Å (N–H···O 162 to 171°)", "P": "2 O at 1.50 and 1.51 Å (118° apart) and 2 C at 1.83 Å", "O1 and O2": "1 P at 1.50 to 1.51 Å", "N1 and N2": "3 H at 1.04 Å and 1 C at 1.48 to 1.49 Å", "Cl": "3 H (1 at 2.17 and 2 at 2.19 Å)"}, "lowest_mixture_of_other_formulas": [{"formula": "NH4Cl", "space_group": "P-43m", "share_of_atoms": 0.333, "formation_energy_eV_per_atom": -0.706, "structure_is_from": "the Materials Project"}, {"formula": "(NH4)4P4O12", "space_group": "Cmce", "share_of_atoms": 0.333, "formation_energy_eV_per_atom": -1.334, "structure_is_from": "the Materials Project"}, {"formula": "CH4", "space_group": "I-43m", "share_of_atoms": 0.22, "formation_energy_eV_per_atom": -0.258, "structure_is_from": "the Materials Project"}, {"formula": "C", "share_of_atoms": 0.067}, {"formula": "PN2H", "space_group": "P2_12_12_1", "share_of_atoms": 0.037, "formation_energy_eV_per_atom": -0.521, "structure_is_from": "the Materials Project"}, {"formula": "P", "share_of_atoms": 0.009}], "energy_above_that_mixture_meV_per_atom": 89}, "measured": ["Measured at 150 K: a = 4.978 Å, b = 7.610 Å, c = 8.391 Å and β = 94.75° (Kubíček et al., Dalton Transactions, 2003; COD 7013246). The relaxed volume is 3.0% smaller. In the measured cell, the relaxed fractional coordinates put every atom but H within 0.05 Å of its measured place, and every H within 0.22 Å. A measured place of H is often rough, above all where it was found with X-rays, which hardly see H and put it too near the atom that it is bonded to.", "Measured: volume 8.80 Å³/atom (150 K, diffraction)."], "notes_on_the_results": {"notes": ["DFT reaches this structure both by itself and after a learned potential has taken the relaxation's first steps. No distortion of lower symmetry was looked for, except any that an order of spins or orbitals brings, so the crystal may be unstable against one.", "The strongest bonds, judged by their lengths, form separate C₂H₁₀PO₂N₂ groups and single Cl atoms, and the shortest contact between those is H–O at 1.73 Å. That joins two of one kind of part, and not parts of different kinds. Between atoms other than H it is O–N at 2.73 Å.", "The relaxed crystal is itself among the listed phases, and the Materials Project or the COD lists a sample in its space group.", "No moments survive from a start with parallel spins.", "The band gap is direct, at Γ."]}, "run_times": {"relaxation_and_ground_state": ["The learned potential PET-MAD, first guess at the structure, which DFT may not use (36 atoms): 24 s on 4 vCPUs (AMD EPYC).", "r²SCAN+rVV10 single point, 2 runs (36 atoms, 36 k-points, spin-polarised): 11 to 14 s each on 16 vCPUs (AMD EPYC).", "r²SCAN+rVV10 relaxation, 4 runs (36 atoms): from 12 s (24 k-points, 6 steps) to 19 s (36 k-points, 10 steps) on 16 vCPUs (AMD EPYC), summing to 62 s.", "r²SCAN+rVV10 single point with band energies, 3 runs (36 atoms, 36 k-points): from 7 s (bands at 11 k-points) to 17 s (bands at 91 k-points) on 16 vCPUs (AMD EPYC), summing to 33 s.", "Together these used 34 vCPU-minutes."]}}